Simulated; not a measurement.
{"formula": "Sr3AuIn3Ge2", "space_group": "P-62m", "property": "Mössbauer parameters", "of": {"nucleus": "197Au"}, "method": {"name": "r²SCAN", "program": "dft", "known_error": "Those of linear gold(I) were 11 to 38% too small, and those of square-planar gold(III) up to 1.9 mm/s off, most of all where the measured one is near zero."}, "notes": ["Spin–orbit coupling is left out, which can move the gradients at and beside Au and In. In our tests it moved some heavy elements' by next to nothing, and Bi's in Bi₂Se₃ by over half.", "The line was fitted to shifts from −1.47 to +2.45 mm/s, so one outside that range may be further off."], "structure": {"cell": {"a": 7.626, "c": 4.665}, "sites": [["Sr", "3f", 0.4175, 0, 0], ["Au", "1a", 0, 0, 0], ["In", "3g", 0.7559, 0, 0.5], ["Ge", "2d", "1/3", "2/3", 0.5]], "relaxed_in": "r²SCAN", "starting_structure": "a calculated one from the Alexandria database"}, "values": {"sites": {"Au": {"isomer_shift_mm_per_s": null, "quadrupole_splitting_mm_per_s": -0.23, "Vzz_1e21_V_per_m2": -2.16, "asymmetry": 0, "Vzz_axis": "along c"}}}, "ground_state": {"method": "r²SCAN", "program": "dft", "energy_above_hull_meV_per_atom": 18, "magnetic_order": "none"}, "notes_on_the_results": {"notes": ["The parameters are for atoms at rest. Velocities are for the γ ray of 77.3 keV. The splitting has the sign of eQVzz, for the ground level's tabulated quadrupole moment Q of +547 mb (Stone, IAEA, INDC(NDS)-0833, 2021).", "At Au the isomer shift comes out as +3.45 mm/s.", "By Löwdin's projections in the DFT code, Au's d orbitals hold 9.59 electrons, and dxy + dx²−y² − (dxz + dyz)/2 − dz² is +0.05, with z along the axis of Vzz. These counts move charge from anions to cations, so they compare only between sites with like neighbours, and to about 0.03 electron. A positive imbalance makes Vzz more positive, but uneven p orbitals, which aren't counted, often outweigh it.", "The isomer shift is against a source in Pt, from the density at the nucleus by a straight line that is fitted to the measured shifts of 12 sites. It misses those by nearly a fifth of their range, so the shift isn't given as a value."]}, "run_times": {"this_property": ["r²SCAN single point with electric field gradients (9 atoms, 2,178 k-points): 2.6 min on 4 vCPUs (Intel Xeon).", "r²SCAN single point with electric field gradients on a coarser k-mesh as a check (9 atoms, 1,134 k-points): 43 s on 4 vCPUs (Intel Xeon).", "r²SCAN single point (9 atoms, 539 k-points): 41 s on 4 vCPUs (AMD EPYC).", "Together these used 16 vCPU-minutes."]}}